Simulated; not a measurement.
{"about": "The threshold displacement energy is the least kinetic energy that one atom of a crystal has to be given for a defect to be left behind. It decides which ions and electrons damage the crystal in plasma etching, ion implantation and electron microscopy, and it depends strongly on the direction of the kick.", "case": "Si, bonded to 4 O, in SiO2 (α-quartz structure), kicked in one direction (about 3° off [1 0 −1 0], 50° from pointing at a bonded neighbour)", "series": ["Displacing Si, bonded to 4 O, in SiO2 (α-quartz structure), as the kick's direction (indexed in hexagonal axes) changes", "Displacing an atom A, bonded to 4 X, in crystals AX2 of the α-quartz structure, with the kick's direction fixed (about 3° off [1 0 −1 0], 50° from pointing at a bonded neighbour), as the crystal changes"], "method": "Born–Oppenheimer molecular dynamics in r²SCAN, in VASP (plane waves to 400 eV, the PAW files Si_GW, O_GW_new, the Γ point alone, no spin, and Gaussian smearing of 0.1 eV), in a cell of 180 atoms at the lattice constants of r²SCAN. One atom of the relaxed crystal is given the kick, and our own velocity Verlet integrator moves the atoms on VASP's forces. Friction on the half of the atoms that lie farthest from the kick stands in for the rest of the crystal. A trajectory ends once every atom is back on a site of its own element, though not necessarily its first one, or once the damage has stopped changing. What is left is then relaxed, and counts as damage if an atom is still out of place and the cell lies over 0.5 eV above the perfect one. The kick is raised in strides of 20%, or more while no atom gets far, and the first stride that leaves damage is halved. Where an atom first went over 1.8 bonds and came back, at under two thirds of the threshold, the kicks 9.5% on either side are tried too.", "limits": "The nuclei are classical and start at rest, with no thermal or zero-point motion, which would blur the threshold. The electrons stay in their lowest state without spin, so excited states and doping play no part. The cell as a whole is neutral, though a vacancy and an interstitial in it can take opposite charges. Damage counts as lasting if it's still there at the end, however small the barrier to its healing, so much of it may not survive at room temperature. A stronger kick doesn't always leave more damage, and a narrow window of damage can be missed between the kicks that were tried, or below them.", "tests_of_the_method": "The cell's size, the friction and the rules for ending a trajectory were tested without DFT, on 180 thresholds in eight classical models of Si, diamond, SiC, GaN, CdTe, quartz and MgO, against longer runs in cells of about 4,000 atoms with no friction, and with the damage relaxed in both. Of the thresholds for any damage, 60% were the same and 86% within 20%, but 8% differed by over a factor of 1.5, and those for a vacancy and an interstitial did about as well. In the same models a search in steps of 9.5% found a lower window of damage in a tenth of the cases, a median 30% lower. The PAW files' errors at short range are from two free atoms' energy in r²SCAN, in VASP at 400 eV, less that with all electrons, in PySCF. Of 24 relaxed vacancy–interstitial pairs that were drawn at random (in Al2O3, AlN, GaAs, Ge, MgO, Si3N4, SiC, SiGe, SiO2), and run for 0.5 ps at about 250 K, 24 lasted. ", "lab_check": "In oxides this method missed its check against measurements. It sets r²SCAN's least threshold for a vacancy and an interstitial, over 10 to 16 directions, against one study's least threshold for each atom, as measured by irradiation with electrons: Al in Al2O3, 16.4 against 18 eV (−9%, Radiation Effects 74, 181 (1983)); O in Al2O3, 21.6 against 76 eV (−72%, Radiation Effects 74, 181 (1983)); O in MgO, 19.7 against 49 eV (−60%, J. Chem. Phys. 90, 807 (1989)). Other measurements for O in Al2O3 run from 40 to 90 eV. The median error is 60%, against a pass mark of 25%. Of the 3 pairs whose measured values differ by a factor of 1.5 or more, 3 are in the right order, against a mark of 80%, and the error in their log ratios is 81% of those ratios' size, against a mark of 50%. That is 3 of the 6 atoms that were planned, and the rest were left out for their cost and their little use in chips. Our damage may be among any element and has to last only a picosecond or less, whereas a measurement is put down to one element, and sees only defects that last far longer. The cause of the miss isn't known. These lowest pairs were each run for 0.5 ps at about 280 K and at 890 K. That of O in Al2O3 healed in one of its two runs, but the next lowest, at 23.7 eV, lasted, as did the other two.", "crystal_in_r²SCAN": {"name": "SiO2 (α-quartz structure)", "axes_in_which_directions_are_indexed_Å": {"a": [4.908, 0.0, 0.0], "b": [-2.454, 4.25, 0.0], "c": [0.0, 0.0, 5.402]}, "volume_per_atom_Å³": 12.52, "masses_Da": {"Si": 28.08, "O": 16.0}, "shortest_distance_between_the_supercell's_images_Å": 14.1, "the_struck_atom's_bonds_Å": {"O": [1.62, 1.62, 1.62, 1.62]}, "the_struck_atom's_Bader_charge": 3.23, "mean_Bader_charges": {"Si": 3.23, "O": -1.62}}, "direction": {"name": "about 3° off [1 0 −1 0], 50° from pointing at a bonded neighbour", "unit_vector": [0.873, 0.485, 0.049], "atoms_near_its_line": [{"element": "O", "ahead_Å": 0.59, "aside_Å": 1.51}, {"element": "O", "ahead_Å": 1.05, "aside_Å": 1.24}, {"element": "O", "ahead_Å": 4.05, "aside_Å": 1.01}, {"element": "Si", "ahead_Å": 4.61, "aside_Å": 1.58}]}, "threshold_displacement_energy_in_r²SCAN": {"for_any_lasting_damage": {"eV": 34.2, "between_eV": [32.6, 35.7]}, "for_a_vacancy_and_an_interstitial": {"eV": 59.0, "between_eV": [56.3, 61.6]}, "about": "Each is the middle of the two kicks that it lies between. The second needs an empty site: one that is left over when as many sites as possible are each given an atom of their own, within 0.8 of their shortest bond, or 0.65 for an atom of another element that has a nearer site. In this open network, an atom with up to four neighbours also fills its first site while it keeps half of them, and has no bond to its own element. And a left-over site with up to four neighbours counts as empty only if the changes in all the atoms' coordination numbers, taken without sign and with 2 more for each bond between anions, add up to more than its own number of neighbours. Otherwise the network is taken to have only switched bonds. The second is usually sought up to three times the first, or 153 eV. The first also counts switched bonds and swapped atoms, if they cost over 0.5 eV. Either counts damage among any of the crystal's elements, and not only the struck one."}, "kicks_tried_in_r²SCAN": [{"kick_eV": 11.9, "outcome": "no damage: the crystal healed", "farthest_move_of_the_struck_atom_Å": 1.44, "most_kinetic_energy_of_another_atom_eV": 1.3, "fs": 112, "steps": 42, "drift_in_energy_as_percent_of_the_kick": 1.7}, {"kick_eV": 14.3, "outcome": "no damage: the crystal healed", "farthest_move_of_the_struck_atom_Å": 1.75, "most_kinetic_energy_of_another_atom_eV": 2.8, "fs": 148, "steps": 58, "drift_in_energy_as_percent_of_the_kick": 2.9}, {"kick_eV": 17.2, "outcome": "no damage: the crystal healed", "farthest_move_of_the_struck_atom_Å": 2.02, "most_kinetic_energy_of_another_atom_eV": 2.1, "fs": 193, "steps": 74, "drift_in_energy_as_percent_of_the_kick": 3.9}, {"kick_eV": 20.6, "outcome": "no damage: the crystal healed", "farthest_move_of_the_struck_atom_Å": 2.3, "most_kinetic_energy_of_another_atom_eV": 2.5, "fs": 208, "steps": 88, "drift_in_energy_as_percent_of_the_kick": 2.1}, {"kick_eV": 24.8, "outcome": "no damage: the crystal healed", "farthest_move_of_the_struck_atom_Å": 2.71, "most_kinetic_energy_of_another_atom_eV": 2.8, "fs": 202, "steps": 90, "drift_in_energy_as_percent_of_the_kick": 1.3}, {"kick_eV": 29.7, "outcome": "no damage: the crystal healed", "farthest_move_of_the_struck_atom_Å": 3.07, "most_kinetic_energy_of_another_atom_eV": 2.2, "fs": 217, "steps": 103, "drift_in_energy_as_percent_of_the_kick": 0.9}, {"kick_eV": 32.6, "outcome": "no damage: the crystal healed", "farthest_move_of_the_struck_atom_Å": 3.22, "most_kinetic_energy_of_another_atom_eV": 2.3, "fs": 212, "steps": 105, "drift_in_energy_as_percent_of_the_kick": 1.0}, {"kick_eV": 35.7, "outcome": "damage with no empty site (atoms between sites or sharing one: 1 O and 2 Si; atoms that are shifted, but keep their neighbours: 2 O)", "farthest_move_of_the_struck_atom_Å": 3.35, "most_kinetic_energy_of_another_atom_eV": 2.5, "stored_energy_eV": 6.28, "fs": 325, "steps": 145, "drift_in_energy_as_percent_of_the_kick": 1.1}, {"kick_eV": 42.8, "outcome": "damage with no empty site (atoms between sites or sharing one: 1 O and 2 Si; atoms that are shifted, but keep their neighbours: 2 O)", "farthest_move_of_the_struck_atom_Å": 3.58, "most_kinetic_energy_of_another_atom_eV": 4.9, "stored_energy_eV": 6.31, "fs": 341, "steps": 152, "drift_in_energy_as_percent_of_the_kick": 0.1}, {"kick_eV": 51.4, "outcome": "damage with no empty site (atoms between sites or sharing one: 4 O and 4 Si)", "farthest_move_of_the_struck_atom_Å": 4.86, "most_kinetic_energy_of_another_atom_eV": 7.9, "stored_energy_eV": 9.72, "fs": 421, "steps": 184, "drift_in_energy_as_percent_of_the_kick": 0.5}, {"kick_eV": 56.3, "outcome": "damage with no empty site (atoms between sites or sharing one: 3 O and 4 Si; atoms that are shifted, but keep their neighbours: 1 O and 1 Si)", "farthest_move_of_the_struck_atom_Å": 5.13, "most_kinetic_energy_of_another_atom_eV": 9.4, "stored_energy_eV": 9.46, "fs": 506, "steps": 223, "drift_in_energy_as_percent_of_the_kick": 0.4}, {"kick_eV": 61.6, "outcome": "damage (empty sites: 1 Si; atoms between sites or sharing one: 5 O and 6 Si; atoms that are shifted, but keep their neighbours: 1 O)", "farthest_move_of_the_struck_atom_Å": 5.72, "most_kinetic_energy_of_another_atom_eV": 10.8, "stored_energy_eV": 13.94, "fs": 688, "steps": 266, "drift_in_energy_as_percent_of_the_kick": -0.2}], "course_of_the_weakest_damaging_kick_in_r²SCAN": {"kick_eV": 35.7, "columns": ["fs", "the struck atom's distance from its site, Å", "its kinetic energy, eV", "the cell's potential energy, eV"], "rows": [[3.59, 0.55, 30.41, 5.05], [5.07, 0.75, 27.45, 7.25], [7.4, 1.06, 24.63, 8.56], [10.78, 1.49, 22.15, 10.7], [16.22, 2.11, 17.25, 15.5], [24.63, 2.92, 9.26, 22.96], [37.56, 3.35, 0.18, 26.7], [56.36, 2.81, 2.51, 24.89], [82.23, 2.08, 0.94, 23.12], [124.34, 1.72, 0.86, 19.36], [185.31, 1.64, 0.03, 18.3], [276.85, 1.56, 0.06, 15.51]], "highest_potential_energy": {"eV": 26.91, "as_percent_of_the_kick": 75, "fs": 31.3, "the_struck_atom's_distance_from_its_site_Å": 3.29}, "most_kinetic_energy_of_another_atom": {"element": "Si", "eV": 2.46, "fs": 37.6}, "closest_approaches_Å": {"O–O": 2.16, "O–Si": 1.34, "Si–Si": 1.84}, "error_of_the_PAW_files_for_two_free_atoms_that_close_as_percent_of_the_kick": {"O–Si": 0.3}}, "what_it_leaves_in_r²SCAN": {"kick_eV": 35.7, "the_struck_atom_ends": "between sites, 1.6 Å from its start", "empty_sites": [], "atoms_out_of_place": 5, "those_atoms": [{"atom": "the struck Si (number 0)", "moved_Å": 1.62, "nearest_site": "O", "from_that_site_Å": 1.44, "neighbours_Å": [["O", 1.57], ["O", 1.62], ["O", 1.63], ["O", 1.68]]}, {"atom": "another O (number 7)", "moved_Å": 1.58, "nearest_site": "O", "from_that_site_Å": 1.58, "neighbours_Å": [["Si", 1.61], ["Si", 1.63]], "note": "It keeps the neighbours that it started with."}, {"atom": "another Si (number 164)", "moved_Å": 1.39, "nearest_site": "Si", "from_that_site_Å": 1.39, "neighbours_Å": [["O", 1.58], ["O", 1.59], ["O", 1.59], ["O", 1.83]]}, {"atom": "another O (number 125)", "moved_Å": 0.94, "nearest_site": "O", "from_that_site_Å": 0.94, "neighbours_Å": [["Si", 1.61], ["Si", 1.63]], "note": "It keeps the neighbours that it started with."}, {"atom": "another O (number 160)", "moved_Å": 0.92, "nearest_site": "O", "from_that_site_Å": 0.92, "neighbours_Å": [["Si", 1.65], ["Si", 1.68]]}], "atoms_that_took_a_like_atom's_site": 0, "stored_energy_eV": 6.28, "stored_as_percent_of_the_kick": 18}, "what_the_weakest_kick_that_empties_a_site_leaves_in_r²SCAN": {"kick_eV": 61.6, "the_struck_atom_ends": "between sites, 5.6 Å from its start", "empty_sites": [{"element": "Si", "from_the_struck_atom's_site_Å": 0.0}], "atoms_out_of_place": 12, "the_six_that_moved_most": [{"atom": "the struck Si (number 0)", "moved_Å": 5.56, "nearest_site": "Si", "from_that_site_Å": 1.61, "from_the_nearest_empty_site_or_its_periodic_image_Å": 5.56, "neighbours_Å": [["O", 1.58], ["O", 1.6], ["O", 1.63], ["O", 1.77], ["Si", 2.46]]}, {"atom": "another Si (number 154)", "moved_Å": 1.62, "nearest_site": "O", "from_that_site_Å": 1.48, "from_the_nearest_empty_site_or_its_periodic_image_Å": 6.92, "neighbours_Å": [["O", 1.51], ["O", 1.64], ["O", 1.76], ["O", 1.84]]}, {"atom": "another Si (number 38)", "moved_Å": 1.41, "nearest_site": "Si", "from_that_site_Å": 1.41, "from_the_nearest_empty_site_or_its_periodic_image_Å": 3.19, "neighbours_Å": [["O", 1.61], ["O", 1.61], ["O", 1.65], ["O", 1.65]]}, {"atom": "another O (number 157)", "moved_Å": 1.31, "nearest_site": "O", "from_that_site_Å": 1.31, "from_the_nearest_empty_site_or_its_periodic_image_Å": 5.14, "neighbours_Å": [["Si", 1.6], ["Si", 1.63]]}, {"atom": "another Si (number 164)", "moved_Å": 1.3, "nearest_site": "Si", "from_that_site_Å": 1.3, "from_the_nearest_empty_site_or_its_periodic_image_Å": 5.52, "neighbours_Å": [["O", 1.6], ["O", 1.6], ["O", 1.61], ["O", 1.8]]}, {"atom": "another Si (number 118)", "moved_Å": 1.2, "nearest_site": "Si", "from_that_site_Å": 1.2, "from_the_nearest_empty_site_or_its_periodic_image_Å": 3.34, "neighbours_Å": [["O", 1.6], ["O", 1.61], ["O", 1.64], ["O", 1.65]]}], "atoms_that_took_a_like_atom's_site": 0, "stored_energy_eV": 13.94, "stored_as_percent_of_the_kick": 23}, "energies_by_method": {"about": "Single points in VASP, without spin, on the r²SCAN structures from the kick of 35.7 eV, each less the perfect cell's energy in the same method. They show how far the methods agree on the energies behind the threshold, and aren't thresholds themselves.", "potential_energy_of_its_highest_frame": {"r²SCAN": {"eV": 26.92}, "PBEsol": {"eV": 24.92, "percent_over_r²SCAN": -7.4}, "RPBE": {"eV": 24.93, "percent_over_r²SCAN": -7.4}, "HSE06": {"eV": 28.15, "percent_over_r²SCAN": 4.6}, "with_other_settings": {"r²SCAN on four k-points": {"eV": 26.92, "percent_over_r²SCAN": 0.0}, "r²SCAN at 900 eV, with the PAW files Si_GW, O_h_GW": {"eV": 27.0, "percent_over_r²SCAN": 0.3}}, "the_methods_agree_on_its_sign": true}, "energy_stored_in_the_relaxed_damage": {"r²SCAN": {"eV": 6.28}, "PBEsol": {"eV": 6.19, "percent_over_r²SCAN": -1.4}, "RPBE": {"eV": 6.49, "percent_over_r²SCAN": 3.2}, "HSE06": {"eV": 6.75, "percent_over_r²SCAN": 7.4}, "with_other_settings": {"r²SCAN on four k-points": {"eV": 6.28, "percent_over_r²SCAN": 0.0}, "r²SCAN at 900 eV, with the PAW files Si_GW, O_h_GW": {"eV": 6.53, "percent_over_r²SCAN": 3.9}}, "the_methods_agree_on_its_sign": true}, "spin": "In r²SCAN, a start from parallel moments on the atoms around the damage finds no lower state with spin."}, "projectiles_from_r²SCAN's_threshold_for_any_damage": {"about": "The least energy with which each could hand a free atom of this element 34.2 eV, in one head-on collision. These aren't a real ion's thresholds: it loses energy on its way in and pushes on several atoms at once, but in a compound can hand on more by way of another element's atom.", "ions_eV": {"H": 256.0, "He": 78.3, "B": 42.6, "F": 35.5, "Ar": 35.3, "As": 43.1, "Xe": 58.9}, "electron_keV": 331.0}, "doubts": ["Some of these results are doubtful; see the notes after them."], "structures": {"about": "Lengths are in Å, positions are Cartesian, and atoms are counted from 0.", "primitive_cell": {"symbols": ["Si", "Si", "Si", "O", "O", "O", "O", "O", "O"], "cell": [[4.9076, 0.0, 0.0], [-2.4538, 4.2501, 0.0], [0.0, 0.0, 5.4025]], "positions": [[2.2936, 0.0, 3.6016], [3.7608, 1.9863, 1.8008], [1.307, 2.2638, 0.0], [-1.0976, 3.095, 2.9776], [0.3223, 1.752, 1.1768], [0.7753, 3.6532, 4.7784], [3.2291, 0.5969, 2.4248], [1.3562, 1.1551, 4.2256], [2.7761, 2.4981, 0.624]]}, "struck_atom_of_the_primitive_cell": 0, "supercell_in_primitive_vectors": [[-1, -3, 1], [3, 1, -1], [0, 2, 2]], "struck_atom_of_the_supercell": {"number": 0, "starts_at": [7.2, -8.5, 9.005]}, "supercell_after_the_kick_of_35.7_eV": {"symbols": ["Si", "Si", "Si", "O", "O", "O", "O", "O", "O", "Si", "Si", "Si", "O", "O", "O", "O", "O", "O", "Si", "Si", "Si", "O", "O", "O", "O", "O", "O", "Si", "Si", "Si", "O", "O", "O", "O", "O", "O", "Si", "Si", "Si", "O", "O", "O", "O", "O", "O", "Si", "Si", "Si", "O", "O", "O", "O", "O", "O", "Si", "Si", "Si", "O", "O", "O", "O", "O", "O", "Si", "Si", "Si", "O", "O", "O", "O", "O", "O", "Si", "Si", "Si", "O", "O", "O", "O", "O", "O", "Si", "Si", "Si", "O", "O", "O", "O", "O", "O", "Si", "Si", "Si", "O", "O", "O", "O", "O", "O", "Si", "Si", "Si", "O", "O", "O", "O", "O", "O", "Si", "Si", "Si", "O", "O", "O", "O", "O", "O", "Si", "Si", "Si", "O", "O", "O", "O", "O", "O", "Si", "Si", "Si", "O", "O", "O", "O", "O", "O", "Si", "Si", "Si", "O", "O", "O", "O", "O", "O", "Si", "Si", "Si", "O", "O", "O", "O", "O", "O", "Si", "Si", "Si", "O", "O", "O", "O", "O", "O", "Si", "Si", "Si", "O", "O", "O", "O", "O", "O", "Si", "Si", "Si", "O", "O", "O", "O", "O", "O"], "cell": [[2.4538, -12.7503, 5.4025], [12.269, 4.2501, -5.4025], [-4.9076, 8.5002, 10.8049]], "positions": [[8.69, -8.01, 9.4], [8.75, -6.39, 7.14], [6.23, -6.23, 5.43], [3.91, -5.44, 8.43], [5.31, -6.78, 6.63], [5.97, -4.97, 10.06], [8.33, -7.78, 7.84], [7.68, -7.05, 10.24], [7.72, -5.96, 5.98], [4.91, -4.32, 9.02], [6.25, -2.27, 7.18], [3.77, -1.97, 5.39], [1.39, -1.21, 8.48], [2.76, -2.47, 6.57], [3.35, -0.63, 10.14], [5.76, -3.68, 7.8], [4.01, -3.19, 9.75], [5.25, -1.78, 6.01], [4.64, -4.29, 14.44], [6.19, -2.2, 12.73], [3.8, -2.01, 10.84], [1.25, -1.08, 13.71], [2.67, -2.45, 11.9], [3.09, -0.74, 15.61], [5.64, -3.53, 13.42], [3.54, -3.29, 15.08], [5.2, -1.69, 11.57], [2.24, -0.07, 3.58], [3.58, 2.01, 1.97], [1.34, 2.31, -0.03], [-1.17, 3.15, 2.91], [0.29, 1.83, 1.1], [0.57, 3.49, 4.86], [2.97, 0.45, 2.25], [1.18, 0.94, 4.28], [2.78, 2.53, 0.6], [2.34, -0.03, 9.04], [3.68, 1.95, 7.16], [1.15, 2.09, 5.43], [-1.01, 3.09, 8.46], [0.17, 1.54, 6.64], [0.97, 3.69, 10.08], [3.23, 0.56, 7.85], [1.4, 1.11, 9.71], [2.6, 2.37, 6.06], [2.24, -0.04, 14.45], [3.77, 1.92, 12.67], [1.31, 2.29, 10.81], [-1.09, 2.97, 13.99], [0.15, 1.87, 11.86], [0.8, 3.69, 15.66], [3.26, 0.54, 13.33], [1.35, 1.19, 15.03], [2.71, 2.48, 11.58], [-0.01, 4.26, 8.93], [1.43, 6.15, 7.01], [-1.12, 6.52, 5.38], [-3.56, 7.4, 8.33], [-2.02, 6.02, 6.64], [-1.63, 7.91, 10.07], [0.88, 4.79, 7.68], [-0.91, 5.45, 9.56], [0.41, 6.71, 5.88], [-0.16, 4.21, 14.47], [1.28, 6.08, 12.61], [-1.09, 6.55, 10.73], [-3.52, 7.08, 13.87], [-2.19, 5.94, 11.79], [-1.66, 7.91, 15.55], [0.67, 4.69, 13.16], [-1.1, 5.4, 15.03], [0.29, 6.78, 11.53], [9.73, -4.24, 3.55], [11.08, -2.19, 1.77], [8.58, -2.04, 0.0], [6.38, -1.44, 3.07], [7.61, -2.71, 1.11], [8.33, -0.64, 4.72], [10.62, -3.63, 2.34], [8.73, -3.15, 4.19], [10.01, -1.72, 0.66], [9.63, -4.1, 9.02], [11.21, -2.25, 7.2], [8.75, -2.04, 5.37], [6.28, -1.17, 8.37], [7.74, -2.47, 6.56], [7.99, -0.54, 10.33], [10.7, -3.59, 7.93], [8.62, -2.97, 9.59], [10.25, -1.88, 5.97], [7.27, -0.2, 3.58], [8.59, 1.8, 1.65], [6.0, 2.1, 0.07], [3.42, 2.89, 3.23], [5.09, 1.7, 1.32], [5.9, 3.29, 4.49], [8.09, 0.42, 2.33], [6.23, 0.79, 4.3], [7.55, 2.3, 0.53], [7.16, 0.0, 9.04], [8.67, 1.91, 7.24], [6.21, 2.0, 5.35], [3.77, 3.09, 8.32], [5.14, 1.72, 6.51], [5.57, 3.63, 10.23], [8.23, 0.53, 7.96], [6.2, 1.19, 9.55], [7.65, 2.25, 6.04], [7.28, 0.08, 14.43], [8.65, 2.01, 12.56], [6.14, 2.23, 10.79], [3.94, 3.03, 13.82], [5.18, 1.63, 11.94], [5.84, 3.8, 15.53], [8.23, 0.59, 13.22], [6.4, 1.29, 15.01], [7.61, 2.48, 11.41], [4.69, 4.21, 9.01], [6.09, 6.38, 7.59], [4.1, 6.59, 5.57], [1.51, 7.26, 8.18], [2.85, 5.82, 6.27], [3.06, 7.85, 10.25], [5.71, 4.86, 7.9], [3.78, 5.42, 9.56], [4.97, 7.22, 6.79], [14.53, -4.3, 3.64], [16.12, -2.34, 1.89], [13.68, -1.96, 0.0], [11.14, -1.12, 2.98], [12.53, -2.32, 1.07], [12.99, -0.58, 4.82], [15.57, -3.7, 2.55], [13.59, -3.09, 4.2], [15.12, -1.87, 0.7], [12.08, 0.03, 3.63], [13.59, 1.98, 1.87], [11.15, 2.31, 0.0], [8.67, 2.89, 2.83], [10.05, 1.6, 0.96], [10.23, 3.66, 4.8], [13.07, 0.57, 2.46], [11.16, 1.23, 4.19], [12.52, 2.56, 0.79], [12.11, 0.05, 8.95], [13.47, 2.09, 7.11], [10.99, 2.34, 5.37], [8.67, 3.1, 8.34], [10.14, 1.71, 6.59], [10.63, 3.68, 10.06], [12.96, 0.68, 7.73], [11.16, 1.16, 9.62], [12.47, 2.67, 5.97], [9.23, 4.19, 3.61], [11.03, 6.24, 1.9], [8.78, 6.66, -0.03], [6.34, 7.48, 2.92], [7.75, 6.15, 1.09], [8.03, 8.17, 4.93], [10.17, 5.05, 2.59], [7.89, 4.99, 4.15], [10.19, 6.91, 0.7], [9.63, 4.25, 8.94], [11.05, 6.31, 7.26], [8.46, 7.54, 6.31], [6.36, 7.29, 8.9], [7.52, 6.36, 6.81], [8.5, 8.03, 10.15], [10.47, 4.87, 7.69], [8.74, 5.44, 9.62], [9.99, 7.1, 6.29], [7.37, 8.51, 9.13], [8.69, 10.49, 7.11], [6.1, 10.8, 5.45], [3.85, 11.69, 8.46], [5.19, 10.23, 6.65], [5.71, 12.22, 10.24], [8.18, 8.84, 7.57], [6.57, 9.82, 9.53], [7.61, 10.99, 6.05]]}}, "notes_on_the_results": {"doubts": ["At 51.4 eV a site of Si is left over, but counts as switched bonds since nearly every atom keeps its usual number of neighbours, so the threshold for a vacancy may rest on our rule for an empty site.", "At 56.3 eV a site of Si is left over, but counts as switched bonds since nearly every atom keeps its usual number of neighbours, so the threshold for a vacancy may rest on our rule for an empty site.", "At 61.6 eV at most one neighbour of an empty site of Si is short of a bond, and the damage could also be read as several switched bonds, so the threshold for a vacancy may rest on our rule for an empty site."]}, "run_times": ["r²SCAN relaxation of the crystal's own cell in VASP (9 atoms): 445 s on 16 vCPUs (AMD EPYC).", "r²SCAN relaxation in VASP (180 atoms): 1,150 s on 32 vCPUs (AMD EPYC).", "a leg of a r²SCAN trajectory in VASP, 49 runs (180 atoms): 447 to 4,087 s each on 32 vCPUs (AMD EPYC, Intel Xeon).", "r²SCAN relaxation after a trajectory, in VASP, 5 runs (180 atoms): 834 to 2,001 s each on 32 vCPUs (AMD EPYC, Intel Xeon).", "single points in VASP (r²SCAN, PBEsol, RPBE), 3 runs (180 atoms): 273 to 898 s each on 32 vCPUs (AMD EPYC, Intel Xeon).", "single point in VASP (r²SCAN), 7 runs (180 atoms): 331 to 2,047 s each on 32 vCPUs (AMD EPYC, Intel Xeon).", "single points in VASP (r²SCAN, HSE06), 3 runs (180 atoms): 1,211 to 3,945 s each on 32 vCPUs (AMD EPYC, Intel Xeon).", "r²SCAN single point in VASP, with Bader's charges by critic2 (180 atoms): 228 s on 32 vCPUs (Intel Xeon)."]}